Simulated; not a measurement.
{"formula": "C18H12Cl3OP", "space_group": "P-1", "property": "orbital make-up of the electronic states", "method": {"name": "r²SCAN+rVV10, with Löwdin's projections of the states", "program": "our DFT code", "known_error": "In our tests on 61 crystals, our DFT code and VASP agreed within 0.05 eV on a centre and 1 point on a share nine times in ten, but another choice of orbitals often changes a share by 10 to 60% of itself, and typically moves a centre by 0.1 eV, or by 0.3 for an early metal's d and 0.7 for a metal's p."}, "notes": ["Our DFT code projects the states on free atoms' orbitals, made orthogonal by Löwdin's method, and our own script averages over energy, so counts and shares are approximate.", "A shell's centre is the mean energy of the middle 80% of its filled states, over all its element's atoms, and its marks are the means around their 10% and 90% points. Its count includes its share of the bonds, so a formally empty shell has one too.", "What a shell has below the lowest energy that is counted, as in the 2s bands of N, O and F, is left out, so its count can be short.", "Energies are from the valence-band top, and states are counted down to −12 eV. A shell may have gaps between its marks, so its centre is a mean and needn't be a level. Weight in a distant band can pull a mark far out, and the centre too.", "The shares of the highest filled and the lowest empty state are means over any states that are degenerate with them. Those within 0.3 eV can differ, since a flatter band nearby can outweigh that state.", "The rest of the states lies in shells that aren't named, such as most elements' outer s, or in no orbital, as between the atoms.", "The remaining notes are on the crystal's structure and ground state.", "In a crystal of molecules, the gap in r²SCAN+rVV10 was typically 35 to 45% narrower than by G₀W₀ in our tests."], "values": {"filled_shells": {"C 2p": {"electrons_per_atom": 2.8, "centre_eV": -4.44, "lower_mark_eV": -9.1, "upper_mark_eV": -0.7}, "H 1s": {"electrons_per_atom": 0.7, "centre_eV": -5.5, "lower_mark_eV": -9.4, "upper_mark_eV": -3.0}, "P 3p": {"electrons_per_atom": 1.9, "centre_eV": -5.24, "lower_mark_eV": -9.9, "upper_mark_eV": -2.8}, "O 2p": {"electrons_per_atom": 5.0, "centre_eV": -2.02, "lower_mark_eV": -4.8, "upper_mark_eV": -0.8}, "Cl 3p": {"electrons_per_atom": 5.1, "centre_eV": -2.85, "lower_mark_eV": -6.1, "upper_mark_eV": -0.9}}, "shares_within_0.3_eV_of_the_valence_band_top_percent": {"C 2p": 75, "Cl 3p": 23, "O 2p": 1, "the rest": 1}, "shares_within_0.3_eV_of_the_conduction_band_bottom_percent": {"C 2p": 86, "P 3p": 2, "Cl 3p": 1, "H 1s": 1, "O 2p": 1, "the rest": 9}, "shares_of_the_highest_filled_state_percent": {"C 2p": 78, "Cl 3p": 21, "the rest": 1}, "shares_of_the_lowest_empty_state_percent": {"C 2p": 86, "P 3p": 2, "H 1s": 1, "Cl 3p": 1, "O 2p": 1, "the rest": 9}}, "structure": {"cell": {"a": 6.013, "b": 8.866, "c": 15.511, "alpha": 92.61, "beta": 96.4, "gamma": 103.12}, "sites": [["C", "2i", 0.0309, 0.2975, 0.0282], ["C", "2i", 0.0343, 0.4007, 0.7929], ["C", "2i", 0.0459, 0.246, 0.7966], ["C", "2i", 0.0659, 0.7592, 0.5246], ["C", "2i", 0.1009, 0.1651, 0.1578], ["C", "2i", 0.0887, 0.9155, 0.6571], ["C", "2i", 0.1241, 0.0537, 0.3711], ["C", "2i", 0.1482, 0.2141, 0.5035], ["C", "2i", 0.1353, 0.8961, 0.8448], ["C", "2i", 0.1818, 0.262, 0.0945], ["C", "2i", 0.185, 0.8215, 0.6048], ["C", "2i", 0.2002, 0.5066, 0.7571], ["C", "2i", 0.2034, 0.7667, 0.9741], ["C", "2i", 0.2413, 0.1198, 0.451], ["C", "2i", 0.2286, 0.1979, 0.7648], ["C", "2i", 0.2892, 0.8631, 0.9116], ["C", "2i", 0.3801, 0.4561, 0.7253], ["C", "2i", 0.398, 0.3035, 0.7296], ["H", "2i", 0.0938, 0.3741, 0.9794], ["H", "2i", 0.0883, 0.8357, 0.1771], ["H", "2i", 0.1066, 0.5605, 0.1824], ["H", "2i", 0.2004, -0.0199, 0.3315], ["H", "2i", 0.1883, 0.6261, 0.7529], ["H", "2i", 0.2224, 0.1395, 0.2087], ["H", "2i", 0.2387, 0.2648, 0.5661], ["H", "2i", 0.3645, 0.3131, 0.0973], ["H", "2i", 0.3516, 0.7998, 0.6263], ["H", "2i", 0.4069, 0.0973, 0.4735], ["H", "2i", 0.4726, 0.9095, 0.913], ["H", "2i", 0.4595, 0.734, 0.2946], ["P", "2i", 0.2617, 1.0005, 0.758], ["O", "2i", 0.493, 0.0063, 0.2419], ["Cl", "2i", 0.1901, 0.6504, 0.4564], ["Cl", "2i", 0.3944, 0.7221, 0.0565], ["Cl", "2i", 0.4162, 0.4165, 0.3237]], "relaxed_in": "r²SCAN+rVV10", "starting_structure": "a measured one from the Crystallography Open Database"}, "ground_state": {"method": "r²SCAN+rVV10", "program": "our DFT code", "energy_above_hull_meV_per_atom": 201, "magnetic_order": "none"}, "notes_on_the_results": {"notes": ["The remaining notes are on the crystal's structure and ground state.", "Its volume ends 8% smaller than in the measured structure from which it began. The calculation leaves out thermal and zero-point expansion."]}, "run_times": {"this_property": ["Our DFT code, r²SCAN+rVV10 single point with density of states (70 atoms, 45 k-points, 280-point k-mesh for the density of states): 5.3 min on 16 vCPUs (Intel Xeon)."]}}